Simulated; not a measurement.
{"formula": "Al12Si", "space_group": "Im-3", "property": "band gap", "method": {"name": "HSE06, without phonons or spin–orbit coupling", "program": "dft", "known_error": "In our tests HSE06 closed several narrow gaps, of up to 0.3 eV, and an optical one of 0.75 eV. A zero can also be false where the real crystal has a lower symmetry."}, "structure": {"cell": {"a": 7.553}, "sites": [["Al", "24g", 0, 0.1865, 0.3074], ["Si", "2a", 0, 0, 0]], "relaxed_in": "r²SCAN", "starting_structure": "a calculated one from the Open Quantum Materials Database"}, "values": {"band_gap_eV": 0.0}, "ground_state": {"method": "r²SCAN", "program": "dft", "energy_above_hull_meV_per_atom": 128, "band_gap_eV": 0.0, "magnetic_order": "none"}, "run_times": {"this_property": ["HSE06 single point with band energies (13 atoms, 4×4×4 k-mesh, bands at 5 k-points): 33 s on 16 vCPUs (AMD EPYC)."]}}